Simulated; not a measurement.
{"formula": "TaNbMo2", "space_group": "F-43m", "property": "Bader charges", "method": {"name": "r²SCAN, with Bader's analysis of the density", "program": "our DFT code", "known_error": "In our tests on over 100 crystals, our DFT code's and VASP's mean charges of an element differed by 0.01 e in the median, and by about 0.3 e at most, in perchlorates, where our DFT code's match a calculation with all the electrons."}, "notes": ["Sites are numbered by element in the order of the structure's list, and are given only where an element's atoms differ by 0.05 e or more.", "A Bader charge is not an oxidation state: in a salt it's usually smaller, and in an alloy it also counts how the atoms share the space.", "Our own script averages the atoms' charges, and gives any maximum of the density on a bond between two like atoms of a non-metal or metalloid to those atoms.", "Electrons between the atoms, as in an electride, count as an atom's unless the density has a maximum there.", "The values leave out spin–orbit coupling."], "values": {"mean_charges_e": {"Ta": 0.27, "Nb": 0.41, "Mo": -0.34}, "charges_of_unlike_sites_e": {"Mo1": -0.29, "Mo2": -0.39}, "mean_basin_volumes_Å3": {"Ta": 16.5, "Nb": 15.3, "Mo": 17.4}}, "structure": {"cell": {"a": 6.433}, "sites": [["Ta", "4a", 0, 0, 0], ["Nb", "4c", 0.25, 0.25, 0.25], ["Mo", "4b", 0.5, 0.5, 0.5], ["Mo", "4d", 0.75, 0.75, 0.75]], "relaxed_in": "r²SCAN", "starting_structure": "a calculated one from the Open Quantum Materials Database"}, "ground_state": {"method": "r²SCAN", "program": "our DFT code", "energy_above_hull_meV_per_atom": 79, "magnetic_order": "none"}, "notes_on_the_results": {"notes": ["The remaining notes are on the crystal's structure and ground state.", "Another structure of this formula, one from OQMD in space group P4/mmm, lies 78 meV per atom below the crystal."]}, "run_times": {"this_property": ["Our DFT code, r²SCAN single point with Bader charges (4 atoms, 15×15×15 k-mesh): 26 s on 4 vCPUs (Intel Xeon)."]}}